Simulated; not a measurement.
{"formula": "Ca2Au9Zn2Sn", "space_group": "C222", "property": "Mössbauer parameters", "of": {"nucleus": "197Au"}, "method": {"name": "r²SCAN", "program": "dft", "known_error": "Those of linear gold(I) were 11 to 38% too small, and those of square-planar gold(III) up to 1.9 mm/s off, most of all where the measured one is near zero."}, "notes": ["Spin–orbit coupling is left out, which can move the gradients at and beside Au and Sn. In our tests it moved some heavy elements' by next to nothing, and Bi's in Bi₂Se₃ by over half.", "Where the asymmetry is near 1, the signs and Vzz's axis say little.", "The line was fitted to shifts from −1.47 to +2.45 mm/s, so one outside that range may be further off."], "caution": "Some of these results are doubtful; see the notes after them.", "values": {"sites": {"Au1": {"isomer_shift_mm_per_s": null, "quadrupole_splitting_mm_per_s": 0.24, "Vzz_1e21_V_per_m2": 2.21, "asymmetry": 0.36, "Vzz_axis": "along a (towards a neighbouring Zn)"}, "Au2": {"isomer_shift_mm_per_s": null, "quadrupole_splitting_mm_per_s": -1.35, "Vzz_1e21_V_per_m2": -11.2, "asymmetry": 0.9, "Vzz_axis": "at 84° to its shortest bond (to Au)"}, "Au3": {"isomer_shift_mm_per_s": null, "quadrupole_splitting_mm_per_s": -1.65, "Vzz_1e21_V_per_m2": -14.1, "asymmetry": 0.81, "Vzz_axis": "towards a neighbouring Au"}, "Au4": {"isomer_shift_mm_per_s": null, "quadrupole_splitting_mm_per_s": 1.35, "Vzz_1e21_V_per_m2": 12.5, "asymmetry": 0.3, "Vzz_axis": "along b (towards a neighbouring Ca)"}}}, "structure": {"cell": {"a": 5.371, "b": 10.027, "c": 10.016}, "sites": [["Ca", "4k", 0.25, 0.25, 0.243], ["Au", "2a", 0, 0, 0], ["Au", "4k", 0.25, 0.25, 0.5478], ["Au", "4k", 0.25, 0.25, 0.9443], ["Au", "8l", 0.2492, 0.0519, 0.7499], ["Zn", "2b", 0, 0.5, 0], ["Zn", "2d", 0, 0, 0.5], ["Sn", "2c", 0.5, 0, 0.5]], "relaxed_in": "r²SCAN", "starting_structure": "a calculated one, made by putting other elements into a structure from the Materials Project or the Crystallography Open Database and relaxing it with the learned potential PET-OMat"}, "ground_state": {"method": "r²SCAN", "program": "dft", "energy_above_hull_meV_per_atom": 33, "magnetic_order": "none"}, "notes_on_the_results": {"notes": ["The parameters are for atoms at rest. Velocities are for the γ ray of 77.3 keV. The splitting has the sign of eQVzz, for the ground level's tabulated quadrupole moment Q of +547 mb (Stone, IAEA, INDC(NDS)-0833, 2021). A site's number counts its element's sites in the structure's order.", "At Au1 the isomer shift comes out as +0.17 mm/s.", "At Au1, a coarser mesh of k-points changes the quadrupole splitting by 0.04 mm/s.", "At Au2 the isomer shift comes out as +2.75 mm/s.", "At Au3 the isomer shift comes out as +2.55 mm/s.", "At Au4 the isomer shift comes out as +2.67 mm/s.", "By Löwdin's projections in the DFT code, Au2's d orbitals hold 9.72 electrons, and dxy + dx²−y² − (dxz + dyz)/2 − dz² is −0.01, with z along the axis of Vzz; Au3's d orbitals hold 9.76 electrons, and dxy + dx²−y² − (dxz + dyz)/2 − dz² is +0.01, with z along the axis of Vzz; Au4's d orbitals hold 9.74 electrons, and dxy + dx²−y² − (dxz + dyz)/2 − dz² is −0.01, with z along the axis of Vzz. These counts move charge from anions to cations, so they compare only between sites with like neighbours, and to about 0.03 electron. A positive imbalance makes Vzz more positive, but uneven p orbitals, which aren't counted, often outweigh it.", "The isomer shift is against a source in Pt, from the density at the nucleus by a straight line that is fitted to the measured shifts of 12 sites. It misses those by nearly a fifth of their range, so the shift isn't given as a value."]}, "run_times": {"this_property": ["r²SCAN single point with electric field gradients (14 atoms, 800 k-points): 2.7 min on 4 vCPUs (Intel Xeon).", "r²SCAN single point with electric field gradients on a coarser k-mesh as a check (14 atoms, 320 k-points): 68 s on 4 vCPUs (Intel Xeon).", "r²SCAN single point (14 atoms, 320 k-points): 43 s on 16 vCPUs (AMD EPYC).", "Together these used 27 vCPU-minutes."]}}